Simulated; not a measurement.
{"formula": "Rb2MgHf2O6", "space_group": "R-3", "property": "refractive index and optical absorption", "method": {"name": "r²SCAN by independent particles, moved to HSE06's gap, without excitons, local fields, phonons or spin–orbit coupling", "program": "dft", "known_error": "In our tests on 54 crystals with direct gaps over 1.2 eV, it missed the refractive index measured below the gap by 3% on average, while Abbe numbers were about a quarter too high, and absorption near the edge was often only half the measured."}, "notes": ["The remaining notes are on the crystal's structure and ground state.", "The gap in r²SCAN is typically 20 to 30% too narrow, by our tests."], "caution": "Some of these results are doubtful; see the notes after them.", "structure": {"cell": {"a": 5.507, "c": 19.741}, "sites": [["Rb", "6c", 0, 0, 0.1632], ["Mg", "3a", 0, 0, 0], ["Hf", "6c", 0, 0, 0.3412], ["O", "18f", 0.0032, 0.3249, 0.2798]], "relaxed_in": "r²SCAN", "starting_structure": "a calculated one, made by putting other elements into a structure from the Materials Project or the Crystallography Open Database and relaxing it with the learned potential PET-OMat"}, "values": {"refractive_index_at_long_wavelengths": 1.8, "electronic_permittivity": 3.22, "refractive_index_at_589_nm": 1.82, "refractive_index_at_589_nm_by_polarisation": {"across c": 1.85, "along c": 1.76}, "birefringence_at_long_wavelengths": 0.079, "birefringence_at_589_nm": 0.084, "abbe_number": 47, "onset_of_direct_absorption_at_1_per_μm_eV": 5.7, "onset_above_band_gap_eV": 0.03, "onset_of_direct_absorption_at_10_per_μm_eV": 6.48, "direct_absorption_at_589_nm_per_μm": 0, "efficiency_of_an_ideal_solar_cell_0.5_μm_thick_by_direct_absorption_percent": 0.0}, "ground_state": {"method": "r²SCAN", "program": "dft", "energy_above_hull_meV_per_atom": 44, "magnetic_order": "none"}, "notes_on_the_results": {"notes": ["Every transition is moved up by 0.99 eV, which makes the least direct gap 5.67 eV, as in HSE06. That is also its band gap.", "The transition across r²SCAN's least direct gap, at Γ, is allowed: its Kane energy 2|p|²/m is 2.48 eV, as a mean over polarisations (3.7 across c and 0.00 along c). That is summed over the 2 transitions within about 0.03 eV of the lowest.", "Some polarisation reaches 1 per μm at 5.69 eV, and at 5.91 eV all of them do, a spread of 0.22 eV. By axis, it is first reached at 5.69 eV across c and 5.91 eV along c.", "Up to 13 eV, the mean ε₂, smoothed by 0.1 eV, has peaks of 4.7 at 7.6 eV, 2.9 at 8.8 eV and 3.9 at 10.8 eV.", "Spin–orbit coupling, which is left out, narrows the least direct gap by 0.06 eV, and may move the onsets by as much.", "The onsets share the error of HSE06's gap. In our tests on crystals other than halides to which it gave 4 to 6 eV, HSE06 missed 14 measured band gaps by 0.4 eV on average, nearly always too narrow, and 28 edges of absorption by as much, either way."]}, "run_times": {"this_property": ["HSE06 single point with band energies (11 atoms, 32 k-points, bands at 1 k-point): 10 s on 16 vCPUs (AMD EPYC).", "r²SCAN single point with independent-particle optics (11 atoms, 100 k-points, 105 bands, k·p interpolation between the k-points): 38 s on 4 vCPUs (Intel Xeon).", "r²SCAN single point with independent-particle optics (11 atoms, 100 k-points, 1 k-point for the optics, 33 empty bands): 19 s on 4 vCPUs (Intel Xeon).", "Together these used 6.5 vCPU-minutes."]}}